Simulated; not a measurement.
{"formula": "Cu12ZnAl3", "space_group": "P4/mmm", "property": "relaxed structure and formation energy", "method": {"name": "r²SCAN", "program": "dft", "known_error": "On alloys and other crystals with few anions or none in our tests, it missed measured formation enthalpies by 0.05 eV per atom and volumes by 1.5% on average. Its competing phases and elements may have used any of our builds. Put on one zero, their energies agreed within 0.13 meV per atom in nine of ten, but about one magnetic run in fifty ended in another state."}, "notes": ["A learned potential took the relaxation's first steps, and DFT finished it. No distortion of lower symmetry was looked for, except any that an order of spins or orbitals brings, so the crystal may be unstable against one.", "The hull is built from a list of measured and predicted phases of these elements, in the same method. Most of those were relaxed by a learned potential and then loosely by DFT, which in a few left the potential's cell as it was.", "In our tests the cohesive energies of 22 transition metals missed by 0.4 eV per atom on average, and a compound carries its elements' errors in proportion.", "The states at the Fermi level are averaged over about 0.1 eV.", "A label such as Cu1 counts that element's sites, in the structure's order.", "The formation energy is relative to fcc Cu, hcp Zn and fcc Al.", "Our list of phases has no other structure of this formula, so none was compared."], "structure": {"cell": {"a": 3.647, "c": 14.475}, "sites": [["Cu", "1a", 0, 0, 0], ["Cu", "1b", 0, 0, 0.5], ["Cu", "2g", 0, 0, 0.2492], ["Cu", "4i", 0, 0.5, 0.1246], ["Cu", "4i", 0, 0.5, 0.3745], ["Zn", "1c", 0.5, 0.5, 0], ["Al", "1d", 0.5, 0.5, 0.5], ["Al", "2h", 0.5, 0.5, 0.2491]], "relaxed_in": "r²SCAN", "before_relaxation": {"source": "a calculated one from the Alexandria database", "space_group": "P4/mmm", "cell": {"a": 3.658, "c": 14.922}, "sites": [["Cu", "1a", 0, 0, 0], ["Cu", "1b", 0, 0, 0.5], ["Cu", "2g", 0, 0, 0.2503], ["Cu", "4i", 0, 0.5, 0.1256], ["Cu", "4i", 0, 0.5, 0.3749], ["Zn", "1c", 0.5, 0.5, 0], ["Al", "1d", 0.5, 0.5, 0.5], ["Al", "2h", 0.5, 0.5, 0.2498]]}}, "values": {"formation_energy_eV_per_atom": -0.161, "energy_above_hull_meV_per_atom": 8, "cohesive_energy_eV_per_atom": 3.85, "band_gap_eV": 0.0, "states_at_fermi_level_per_eV_per_atom": 0.3, "unenhanced_sommerfeld_coefficient_mJ_per_K2_per_mol_of_atoms": 0.71, "density_g_per_cm3": 7.84, "volume_Å3_per_atom": 12.03, "magnetic_order": "none", "dimensions_of_bonding": 3, "is_polar": false, "nearest_neighbours_Å": {"Cu–Al": 2.56, "Cu–Cu": 2.56, "Cu–Zn": 2.56}, "neighbours": {"Cu1": "8 Cu at 2.56 Å and 4 Zn at 2.58 Å [cuboctahedron]", "Cu2, Cu3 and Cu5": "8 Cu at 2.56 to 2.58 Å and 4 Al at 2.57 to 2.58 Å [cuboctahedron]", "Cu4": "8 Cu (4 at 2.56 and 4 at 2.58 Å), 2 Zn at 2.56 Å and 2 Al at 2.56 Å [cuboctahedron]", "Zn": "12 Cu (8 at 2.56 and 4 at 2.58 Å) [cuboctahedron]", "Al1 and Al2": "12 Cu at 2.56 to 2.58 Å [cuboctahedron]"}, "shortest_distances_of_other_pairs_Å": {"Zn–Al": 3.61, "Al–Al": 3.63, "Zn–Zn": 3.65}, "lowest_mixture_of_other_formulas": [{"formula": "Cu10Al3", "space_group": "P6_3/m", "share_of_atoms": 0.812, "formation_energy_eV_per_atom": -0.188, "structure_is_by_analogy": true}, {"formula": "Cu3Zn", "space_group": "Pm-3m", "share_of_atoms": 0.145, "formation_energy_eV_per_atom": -0.076, "structure_is_by_analogy": true}, {"formula": "Cu5Zn8", "space_group": "I-43m", "share_of_atoms": 0.043, "formation_energy_eV_per_atom": -0.126, "structure_is_from": "the Materials Project"}], "energy_above_that_mixture_meV_per_atom": 8}, "notes_on_the_results": {"notes": ["The relaxed crystal is itself among the listed phases, one from Alexandria.", "No lower state came from starting with parallel spins."]}, "run_times": {"relaxation_and_ground_state": ["The learned potential PET-MAD, first guess at the structure, which DFT may not use (16 atoms): 14 s on 4 vCPUs (AMD EPYC).", "r²SCAN single point, 4 runs (16 atoms): from 9 s (50 k-points, spin-polarised) to 23 s (196 k-points, spin-polarised, light settings) on 4 vCPUs (Intel Xeon), summing to 62 s.", "r²SCAN single point (16 atoms, 1,176 k-points): 16 s on 16 vCPUs (AMD EPYC).", "r²SCAN relaxation, 2 runs (16 atoms): 13 s (196 k-points, 6 steps) and 28 s (1,176 k-points, 5 steps) on 16 vCPUs (AMD EPYC).", "r²SCAN single point with band energies (16 atoms, 256 k-points, bands at 130 k-points): 14 s on 16 vCPUs (AMD EPYC).", "Together these used 24 vCPU-minutes."]}}